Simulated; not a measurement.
{"formula": "CeCd(AsO4)2", "space_group": "I-4m2", "property": "spin–orbit splittings at the band edges", "method": {"name": "r²SCAN with spin–orbit coupling", "program": "dft", "known_error": "In our tests on 11 semiconductors with no atom heavier than tellurium, r²SCAN's split-off energies were typically 5% under the measured ones (in Carrier and Wei, arXiv:cond-mat/0403409), while its gaps are usually too narrow, and its spin splittings have had only one test against measurement (Sakano et al., arXiv:1205.3005)."}, "notes": ["The bands, and so the gap, were made self-consistent with spin–orbit coupling, with no atom moved.", "Coordinates of k are in the reciprocal axes of the conventional cell.", "The remaining notes are on the crystal's structure and ground state.", "The gap of an oxide of Zn, Cd, In or tetravalent Sn in r²SCAN is often half the real one."], "values": {"r²SCAN_gap_without_the_coupling_eV": 2.0, "r²SCAN_gap_with_the_coupling_eV": 1.86, "valence_top_at": "near k = (0, 0, 0.21)", "conduction_bottom_at": "near k = (0.25, 0.25, 0.5)", "valence_spin_splitting_meV": 0, "conduction_spin_splitting_meV": 25}, "structure": {"cell": {"a": 7.103, "c": 6.359}, "sites": [["Ce", "2a", 0, 0, 0], ["Cd", "2c", 0, 0.5, 0.25], ["As", "2b", 0, 0, 0.5], ["As", "2d", 0, 0.5, 0.75], ["O", "8i", 0.1796, 0, 0.6752], ["O", "8i", 0.3157, 0, 0.0826]], "relaxed_in": "r²SCAN", "starting_structure": "a calculated one from the Alexandria database"}, "ground_state": {"method": "r²SCAN", "program": "dft", "energy_above_hull_meV_per_atom": 4, "magnetic_order": "none"}, "notes_on_the_results": {"notes": ["Without the coupling, neither edge is a threefold level that lies clear of the other bands, so no split-off energy is given.", "Spins at the valence edge: the band's two branches lie within 1 meV of each other. The edge is a valley away from the k-points at which time reversal makes them meet, so it has no linear coefficient.", "Spins at the conduction edge: the band's two branches lie 25 meV apart. The edge is a valley away from the k-points at which time reversal makes them meet, so it has no linear coefficient. Of such points the band comes nearest to the edge at the zone-boundary point k = (0.5, 0, 0.5), 8.6 meV higher, near which its branches part by 2αk, with α of 0.06 eV Å along [0 1 0], under 0.05 along [1 0 −1], and next to nothing at right angles to both."]}, "run_times": {"this_property": ["r²SCAN+SOC single point with band energies (12 atoms, 4×4×4 k-mesh, with a search for the band edges over many further k-points): 30 s on 16 vCPUs (Intel Xeon)."]}}